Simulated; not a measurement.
{"formula": "Y2Co15Ni2", "space_group": "R-3m", "property": "relaxed structure and formation energy", "method": {"name": "r²SCAN", "program": "dft", "known_error": "On magnetic metals in our tests, it missed measured formation enthalpies by 0.08 eV per atom and volumes by 2% on average. Its competing phases and elements may have used any of our builds. Put on one zero, their energies agreed within 0.13 meV per atom in nine of ten, but about one magnetic run in fifty ended in another state."}, "notes": ["A learned potential took the relaxation's first steps, and DFT finished it. No distortion of lower symmetry was looked for, except any that an order of spins or orbitals brings, so the crystal may be unstable against one.", "The hull is built from a list of measured and predicted phases of these elements, in the same method. Most of those were relaxed by a learned potential and then loosely by DFT, which in a few left the potential's cell as it was.", "In our tests the cohesive energies of 22 transition metals missed by 0.4 eV per atom on average, and a compound carries its elements' errors in proportion.", "The states at the Fermi level are averaged over about 0.1 eV.", "A label such as Co1 counts that element's sites, in the structure's order.", "The formation energy is relative to hcp Y (ferromagnetic in r²SCAN, unlike the real metal; the moments lower that metal by about 40 meV per Y atom), ferromagnetic fcc Co (lower in r²SCAN than its usual form) and ferromagnetic fcc Ni.", "Our list of phases has no other structure of this formula, so none was compared.", "r²SCAN puts the magnetic metals Cr, Fe and Co too low in energy beside many of their compounds, so one that has been made can seem unstable, most of all where that element is among its competing phases. In our tests, the formation energies of CoSb, Co₂P, Zr₂Co, HfCo₂, FeGe, FeSi and Cr₃Si lay about 0.1 to 0.2 eV per atom above measured ones, but those of Pt's alloys with Cr or Fe (CrPt₃, FePt, FePt₃ and Fe₃Pt) lay about as far below.", "r²SCAN can give a metal moments that are too large, or that the real one lacks, and can choose the wrong order."], "structure": {"cell": {"a": 8.292, "c": 12.045}, "sites": [["Y", "6c", 0, 0, 0.3379], ["Co", "9d", 0.5, 0, 0.5], ["Co", "18f", 0.2863, 0, 0], ["Co", "18h", 0.1664, 0.8336, 0.1773], ["Ni", "6c", 0, 0, 0.0988]], "relaxed_in": "r²SCAN", "before_relaxation": {"source": "a calculated one from the Alexandria database", "space_group": "R-3m", "cell": {"a": 8.328, "c": 12.055}, "sites": [["Y", "6c", 0, 0, 0.3419], ["Co", "9d", 0.5, 0, 0.5], ["Co", "18f", 0.2862, 0, 0], ["Co", "18h", 0.1662, 0.8338, 0.1802], ["Ni", "6c", 0, 0, 0.1014]]}}, "values": {"formation_energy_eV_per_atom": -0.076, "energy_above_hull_meV_per_atom": 24, "cohesive_energy_eV_per_atom": 4.73, "band_gap_eV": 0.0, "states_at_fermi_level_per_eV_per_atom": 0.85, "unenhanced_sommerfeld_coefficient_mJ_per_K2_per_mol_of_atoms": 1.99, "density_g_per_cm3": 8.19, "volume_Å3_per_atom": 12.58, "magnetic_order": "ferromagnetic", "kind_of_order_is_decided_in_this_method": true, "net_moment_μB_per_formula_unit": 26.38, "dimensions_of_bonding": 3, "is_polar": false, "nearest_neighbours_Å": {"Co–Co": 2.36, "Ni–Ni": 2.38, "Y–Ni": 2.88}, "neighbours": {"Y": "1 Ni at 2.88 Å and 18 Co at 2.98 to 3.17 Å", "Co1": "8 Co (4 at 2.36 and 4 at 2.40 Å), 2 Ni at 2.53 Å and 2 Y at 3.16 Å [icosahedron]", "Co2": "8 Co at 2.36 to 2.58 Å, 2 Ni at 2.66 Å and 2 Y at 2.98 Å [distorted icosahedron]", "Co3": "8 Co at 2.40 to 2.58 Å, 1 Ni at 2.57 Å and 3 Y (1 at 3.01, 1 at 3.07 and 1 at 3.17 Å) [distorted icosahedron]", "Ni": "1 Ni at 2.38 Å, 12 Co (3 at 2.53, 3 at 2.57 and 6 at 2.66 Å) and 1 Y at 2.88 Å"}, "shortest_distances_of_other_pairs_Å": {"Y–Y": 3.91}, "lowest_mixture_of_other_formulas": [{"formula": "YCo11", "space_group": "I4_1/amd", "share_of_atoms": 0.842, "formation_energy_eV_per_atom": -0.06, "structure_is_from": "our own calculations"}, {"formula": "YNi3", "space_group": "R-3m", "share_of_atoms": 0.14, "formation_energy_eV_per_atom": -0.349, "structure_is_from": "the Materials Project"}, {"formula": "Co", "share_of_atoms": 0.018}], "energy_above_that_mixture_meV_per_atom": 24}, "notes_on_the_results": {"notes": ["The relaxed crystal is itself among the listed phases, one from Alexandria."]}, "run_times": {"relaxation_and_ground_state": ["The learned potential PET-OMat, first guess at the structure, which DFT may not use (19 atoms): 11 s on 4 vCPUs (AMD EPYC).", "r²SCAN single point, 2 runs (19 atoms): 29 s (50 k-points, spin-polarised) and 34 s (175 k-points, light settings) on 4 vCPUs (Intel Xeon).", "r²SCAN single point, 16 runs (spin-polarised): from 12 s (19 atoms, 175 k-points, light settings) to 4.9 min (38 atoms, 98 k-points, light settings) on 16 vCPUs (Intel Xeon), summing to 16 min.", "r²SCAN relaxation, 3 runs (spin-polarised): from 29 s (19 atoms, 175 k-points, 6 steps) to 1.9 min (38 atoms, 108 k-points, 7 steps) on 16 vCPUs (Intel Xeon), summing to 3.0 min.", "r²SCAN single point with band energies (19 atoms, 400 k-points, bands at 110 k-points, spin-polarised): 49 s on 16 vCPUs (Intel Xeon).", "Together these used 5.5 vCPU-hours."]}}